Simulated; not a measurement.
{"formula": "FeTi2(PO4)3", "space_group": "R-3c", "property": "magnetic ground state among collinear orders", "method": {"name": "r²SCAN+U (U = 2.5 eV on Fe and 1.4 eV on Ti)", "program": "dft", "known_error": "On oxides and halides with a U in our tests, it told rightly whether a magnet has a net moment or is an antiferromagnet in 158 of 184, missed measured ordered moments by 0.3 μB on average, and gave an order to 10 of 11 that really have none. Its competing phases and elements may have used any of our builds. Put on one zero, their energies agreed within 0.13 meV per atom in nine of ten, but about one magnetic run in fifty ended in another state."}, "notes": ["The moments are spins alone, and a site's is that within a sphere whose radius is about 0.4 of its atom's shortest bond.", "In our tests on oxides, the gap in r²SCAN with a U missed measured ones by 0.5 eV on average, and was about as often too wide as too narrow."], "caution": "Some of these results are doubtful; see the notes after them.", "structure": {"cell": {"a": 8.633, "c": 20.573}, "sites": [["Fe", "6b", 0, 0, 0], ["Ti", "12c", 0, 0, 0.1433], ["P", "18e", 0.2938, 0, 0.25], ["O", "36f", 0.0071, 0.1965, 0.3107], ["O", "36f", 0.0184, 0.1852, 0.9241]], "relaxed_in": "r²SCAN+U (U = 2.5 eV on Fe and 1.4 eV on Ti)", "starting_structure": "a calculated one from the Materials Project"}, "values": {"magnetic_order": "ferromagnetic", "kind_of_order_is_decided_in_this_method": false, "net_moment_μB_per_formula_unit": 5.0, "magnetisation_T": 0.26, "site_moments_μB": {"Fe": 3.58, "Ti": 0.38}, "list_of_orders": [{"order": "parallel spins", "energy_meV_per_magnetic_atom": 0}, {"order": "spins opposed in none of the Fe–Ti pairs at 2.95 Å, none of the Ti–Ti pairs at 4.39 Å and 2/3 of the Fe–Ti pairs at 5.01 Å", "energy_meV_per_magnetic_atom": 0.4}, {"order": "spins opposed in all of the Fe–Ti pairs at 2.95 Å, none of the Ti–Ti pairs at 4.39 Å and 1/3 of the Fe–Ti pairs at 5.01 Å", "energy_meV_per_magnetic_atom": 3.2}, {"order": "Fe opposed to Ti (spins opposed in all of the Fe–Ti pairs at 2.95 Å, none of the Ti–Ti pairs at 4.39 Å and all of the Fe–Ti pairs at 5.01 Å)", "energy_meV_per_magnetic_atom": 3.2}]}, "ground_state": {"method": "r²SCAN+U", "program": "dft", "energy_above_hull_meV_per_atom": 12}, "notes_on_the_results": {"notes": ["By their coarse meshes of k-points, the list's energies can be several meV off.", "In r²SCAN the crystal comes out ferrimagnetic instead.", "The magnetic order is undecided, since the lowest states are too close to rank with confidence. One of them has opposed spins and no net moment, and the values are for another.", "This is the lowest state found from 13 collinear starts. The list's distances and energies, per Fe or Ti atom, are from rougher runs with fewer k-points, on the structure relaxed from parallel spins. With the full k-points, and relaxed only where that promised a gain, the best other state lies 0.4 meV per Fe or Ti atom higher. The list leaves out further states, from +26 up.", "The electrons with a U may settle in several states, and this is the lowest that a search found in this cell."]}}